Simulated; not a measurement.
{"formula": "Y2Mn4Cu3C3", "space_group": "C2/c", "property": "plasma frequency and Fermi velocity", "method": {"name": "r²SCAN", "program": "The DFT code and BoltzTraP2 26.3.1", "known_error": "In our tests on 28 metals, its plasma frequencies missed the measured ones by 13% in the median and were mostly too high, most of all in the magnets Fe and FeSn, at 1.7 and 2.6 times the measured."}, "notes": ["BoltzTraP2 interpolated the bands from 1469 irreducible k-points. The sums over the Fermi surface are at 300 K, without spin–orbit coupling. The plasma frequency is Drude's, unscreened. All electrons are taken to have one mean free path λ, which isn't calculated. Correlations that make electrons heavier are left out.", "These are the figures of the magnetic order that is given, and can change much with that order.", "The remaining notes are on the crystal's structure and ground state.", "r²SCAN can give a metal moments that are too large, or that the real one lacks, and can choose the wrong order."], "values": {"plasma_frequency_eV": 1.95, "rms_fermi_velocity_1e5_m_per_s": 1.9, "resistivity_times_mean_free_path_1e-16_ohm_m2": 26.3, "lowest_plasma_frequency_eV": 1.05, "highest_plasma_frequency_eV": 2.32, "resistivity_times_mean_free_path_along_best_axis_1e-16_ohm_m2": 19.5, "resistivity_times_mean_free_path_along_worst_axis_1e-16_ohm_m2": 80.2}, "structure": {"cell": {"a": 9.166, "b": 5.261, "c": 13.253, "beta": 103.75}, "sites": [["Y", "8f", 0.0386, 0.0815, 0.8775], ["Mn", "8f", 0.1097, 0.4049, 0.0751], ["Mn", "8f", 0.2313, 0.4222, 0.4248], ["Cu", "4e", 0, 0.4236, 0.25], ["Cu", "8f", 0.2526, 0.3388, 0.7482], ["C", "4c", 0.25, 0.25, 0], ["C", "8f", 0.0906, 0.2736, 0.4992]], "relaxed_in": "r²SCAN", "starting_structure": "a calculated one from the Open Quantum Materials Database"}, "ground_state": {"method": "r²SCAN", "program": "dft", "energy_above_hull_meV_per_atom": 94, "magnetic_order": "antiferromagnetic"}, "notes_on_the_results": {"notes": ["The plasma frequency is 2.32 eV along b, 2.21 along a and 1.05 normal to the ab plane, with a root mean square of 1.95. On their own k-mesh, these sums have 0.52 states per eV and atom at the Fermi level.", "The resistivity times λ is 19.5 × 10⁻¹⁶ Ω m² along a, 19.8 along b and 80.2 normal to the ab plane, with a harmonic mean of 26.3."]}, "run_times": {"this_property": ["r²SCAN single point with band energies, 16 runs (24 atoms, 300 k-points, spin-polarised): from 2.7 min (bands at 70 k-points) to 6.7 min (bands at 245 k-points) on 16 vCPUs (Intel Xeon), summing to 72 min.", "BoltzTraP2, band interpolation and Boltzmann transport, 4 runs (24 atoms): from 5 s (28 bands, 70 irreducible k-points) to 16 s (28 bands, 1,469 irreducible k-points) on 4 vCPUs (AMD EPYC), summing to 36 s.", "Together these used 19 vCPU-hours."]}}